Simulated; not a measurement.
{"formula": "Sr2Cu2SbAs", "space_group": "P-6m2", "property": "relaxed structure and formation energy", "method": {"name": "r²SCAN", "program": "dft", "known_error": "On compounds other than oxides and halides in our tests, it missed measured formation enthalpies by 0.06 eV per atom and volumes by 1.6% on average. Its competing phases and elements may have used any of our builds. Put on one zero, their energies agreed within 0.13 meV per atom in nine of ten, but about one magnetic run in fifty ended in another state."}, "notes": ["A learned potential took the relaxation's first steps, and DFT finished it. No distortion of lower symmetry was looked for, except any that an order of spins or orbitals brings, so the crystal may be unstable against one.", "The hull is built from a list of measured and predicted phases of these elements, in the same method. Most of those were relaxed by a learned potential and then loosely by DFT, which in a few left the potential's cell as it was.", "In our tests the cohesive energies of 22 transition metals missed by 0.4 eV per atom on average, and a compound carries its elements' errors in proportion.", "A label such as Cu1 counts that element's sites, in the structure's order.", "Our list of phases has no other structure of this formula, so none was compared."], "caution": "Some of these results are doubtful; see the notes after them.", "structure": {"cell": {"a": 4.387, "c": 8.731}, "sites": [["Sr", "2g", 0, 0, 0.2403], ["Cu", "1c", "1/3", "2/3", 0], ["Cu", "1f", "2/3", "1/3", 0.5], ["Sb", "1d", "1/3", "2/3", 0.5], ["As", "1e", "2/3", "1/3", 0]], "relaxed_in": "r²SCAN", "before_relaxation": {"source": "a calculated one from the Open Quantum Materials Database", "space_group": "P-6m2", "cell": {"a": 4.408, "c": 8.687}, "sites": [["Sr", "2g", 0, 0, 0.2403], ["Cu", "1c", "1/3", "2/3", 0], ["Cu", "1f", "2/3", "1/3", 0.5], ["Sb", "1d", "1/3", "2/3", 0.5], ["As", "1e", "2/3", "1/3", 0]]}}, "values": {"formation_energy_eV_per_atom": -0.868, "energy_above_hull_meV_per_atom": 21, "cohesive_energy_eV_per_atom": 3.67, "band_gap_eV": 0.0, "states_at_fermi_level_per_eV_per_atom": 0.04, "unenhanced_sommerfeld_coefficient_mJ_per_K2_per_mol_of_atoms": 0.08, "density_g_per_cm3": 5.69, "volume_Å3_per_atom": 24.25, "magnetic_order": "none", "formation_energy_with_spin_orbit_eV_per_atom": -0.868, "band_gap_with_spin_orbit_eV": 0.0, "states_at_fermi_level_with_spin_orbit_per_eV_per_atom": null, "dimensions_of_bonding": 3, "is_polar": false, "nearest_neighbours_Å": {"Cu–As": 2.53, "Cu–Sb": 2.53, "Sr–Cu": 3.29}, "neighbours": {"Sr": "6 Cu (3 at 3.29 and 3 at 3.40 Å), 3 As at 3.29 Å and 3 Sb at 3.40 Å", "Cu1": "3 As at 2.53 Å and 6 Sr at 3.29 Å [CuAs₃ trigonal plane]", "Cu2": "3 Sb at 2.53 Å and 6 Sr at 3.40 Å", "Sb": "3 Cu at 2.53 Å and 6 Sr at 3.40 Å", "As": "3 Cu at 2.53 Å and 6 Sr at 3.29 Å"}, "lowest_mixture_of_other_formulas": [{"formula": "SrCuAs", "space_group": "P6_3/mmc", "share_of_atoms": 0.5, "formation_energy_eV_per_atom": -0.944, "structure_is_from": "the Materials Project"}, {"formula": "SrCuSb", "space_group": "P6_3/mmc", "share_of_atoms": 0.5, "formation_energy_eV_per_atom": -0.835, "structure_is_from": "the Materials Project"}], "energy_above_that_mixture_meV_per_atom": 21}, "notes_on_the_results": {"notes": ["The values with spin–orbit coupling rest on a further run, with no atom moved. All the others leave it out. The states vary steeply with energy near the Fermi level, so their average can be far from the density at that level itself.", "The states at the Fermi level are averaged over about 0.1 eV. Its bands overlap so little that this average may be what gives it most of them, so they and the Sommerfeld coefficient are only rough.", "Through its 3 As, Sr shares a face with 1 Sr, edges with 3 Cu, and corners with 12 Sr (Sr–As–Sr 84 to 135°) and 3 Cu. Through its 3 As, Cu1 shares edges with 6 Sr, and corners with 6 Sr and 6 Cu (Cu–As–Cu 120°). That count leaves out Sb.", "The formation energy is relative to fcc Sr (ferromagnetic in r²SCAN, unlike the real metal; the moments lower that metal by about 8 meV per Sr atom), fcc Cu, rhombohedral Sb and black As (not its usual form).", "No lower state came from starting with parallel spins.", "Any gap is under 0.05 eV, as the valence and conduction bands touch or nearly do.", "With spin–orbit coupling it has no gap, as the valence and conduction bands overlap by at least 0.11 eV. Without it there is none, as they touch.", "Its bands, in r²SCAN, touch or overlap only slightly, and that functional can close a real gap."]}, "run_times": {"relaxation_and_ground_state": ["The learned potential PET-MAD, first guess at the structure, which DFT may not use (6 atoms): 13 s on 4 vCPUs (AMD EPYC).", "r²SCAN single point, 5 runs (6 atoms): from 8 s (256 k-points, light settings) to 17 s (726 k-points) on 4 vCPUs (AMD EPYC), summing to 63 s.", "r²SCAN relaxation (6 atoms, 405 k-points, 5 steps): 20 s on 4 vCPUs (AMD EPYC).", "r²SCAN single point with band energies, 3 runs (6 atoms, 405 k-points): from 11 s (bands at 15 k-points) to 29 s (bands at 148 k-points) on 4 vCPUs (AMD EPYC), summing to 52 s.", "r²SCAN single point with band energies (6 atoms, 405 k-points, bands at 414 k-points): 12 s on 16 vCPUs (AMD EPYC).", "r²SCAN single point with density of states (6 atoms, 196 k-points, 1,568-point k-mesh for the density of states): 20 s on 4 vCPUs (AMD EPYC).", "r²SCAN+SOC single point with density of states (6 atoms, 196 k-points, 1,568-point k-mesh for the density of states): 42 s on 16 vCPUs (AMD EPYC).", "r²SCAN+SOC single point with band energies (6 atoms, 196 k-points, bands at 10 k-points): 21 s on 4 vCPUs (AMD EPYC).", "Together these used 27 vCPU-minutes."]}}